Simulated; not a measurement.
{"formula": "CaPb2SnBr8", "space_group": "P2/m", "property": "Bader charges", "method": {"name": "r²SCAN+rVV10, with Bader's analysis of the density", "program": "our DFT code", "known_error": "In our tests on over 100 crystals, our DFT code's and VASP's mean charges of an element differed by 0.01 e in the median, and by about 0.3 e at most, in perchlorates, where our DFT code's match a calculation with all the electrons."}, "notes": ["Sites are numbered by element in the order of the structure's list, and are given only where an element's atoms differ by 0.05 e or more.", "A Bader charge is not an oxidation state: in a salt it's usually smaller, and in an alloy it also counts how the atoms share the space.", "Our own script averages the atoms' charges, and gives any maximum of the density on a bond between two like atoms of a non-metal or metalloid to those atoms.", "The values leave out spin–orbit coupling.", "The remaining notes are on the crystal's structure and ground state.", "Without spin–orbit coupling, the gap in r²SCAN+rVV10 of a halide of Tl or Pb is typically about 10% too narrow.", "With spin–orbit coupling a gap in r²SCAN+rVV10 is usually too narrow, so it needn't be nearer the real one than the gap without."], "structure": {"cell": {"a": 6.703, "b": 8.82, "c": 7.046, "beta": 90.16}, "sites": [["Ca", "1a", 0, 0, 0], ["Pb", "2l", 0.5, 0.2475, 0.5], ["Sn", "1b", 0, 0.5, 0], ["Br", "2m", 0.2377, 0, 0.6574], ["Br", "2n", 0.2431, 0.5, 0.6508], ["Br", "4o", 0.246, 0.2442, 0.144]], "relaxed_in": "r²SCAN+rVV10", "starting_structure": "a calculated one from the Alexandria database"}, "values": {"mean_charges_e": {"Ca": 1.57, "Pb": 1.23, "Sn": 1.23, "Br": -0.66}, "charges_of_unlike_sites_e": {"Br1": -0.67, "Br2": -0.61, "Br3": -0.67}, "mean_basin_volumes_Å3": {"Ca": 14.0, "Pb": 25.3, "Sn": 23.6, "Br": 40.4}}, "ground_state": {"method": "r²SCAN+rVV10", "program": "our DFT code", "energy_above_hull_meV_per_atom": 41, "magnetic_order": "none"}, "run_times": {"this_property": ["Our DFT code, r²SCAN+rVV10 single point with Bader charges (12 atoms, 96 k-points): 17 s on 16 vCPUs (Intel Xeon)."]}}